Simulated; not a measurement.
{"formula": "NbSiAs", "space_group": "P4/nmm", "property": "dilute substitutional solute", "of": {"solute": "Se"}, "method": {"name": "r²SCAN supercell, relaxed in a fixed cell and corrected for its strain", "program": "dft", "known_error": "In pure non-magnetic metals, plain r²SCAN missed 22 measured heats of solution by 0.13 eV on average and up to 0.5, 32 changes of volume by 0.6 Å³ and up to 3.8, with transition metals' the worst, and 18 bindings with a vacancy by 0.07 eV and up to 0.2, and all three heats at saturation were 0.3 to 0.7 eV too high; no compound was checked."}, "notes": ["One atom of Se took the place of one of As or Si or Nb in a supercell of 48 atoms that repeats every 9.9 Å, and the atoms were relaxed in the fixed cell. Each of three unlike sites was calculated."], "values": {"replaces": "As", "heat_of_solution_from_its_element_eV": -0.68, "chemical_potential_of_the_replaced_atom_for_that_heat_from_its_element_eV": -0.63, "heat_of_solution_at_saturation_eV": 0.35, "change_of_volume_Å3_per_solute_atom": 1.9}, "structure": {"origin_choice": 2, "cell": {"a": 3.503, "c": 7.922}, "sites": [["Nb", "2c", 0.25, 0.25, 0.2542], ["Si", "2a", 0.75, 0.25, 0], ["As", "2c", 0.25, 0.25, 0.6134]], "relaxed_in": "r²SCAN", "starting_structure": "a measured one from the Crystallography Open Database"}, "ground_state": {"method": "r²SCAN", "program": "dft", "energy_above_hull_meV_per_atom": 0, "magnetic_order": "none"}, "notes_on_the_results": {"notes": ["Its heat of solution on As is −0.68 eV, counted from trigonal Se (space group P3_121), so dissolving it gives off heat. That is for the growth of the host that favours the solute most, with a chemical potential, counted from the element at 0 K, of −0.63 eV for As, in equilibrium with solid NbSi₂ from the Materials Project and solid Nb₅Si₃ from the Materials Project. The heat would be 1.39 eV on Si and 3.90 eV on Nb, in the growth that favours each. So those differences needn't be site preferences. The Se prefers the site of As to that of Si by 2.11 eV where the host is grown poorest in As, and the site of As to that of Si by 1.68 eV where it is poorest in Si or Nb. At saturation the heat on As is 0.35 eV, with chemical potentials, counted from the elements at 0 K, of −0.88 eV for Se and −0.48 eV for As, in equilibrium with solid NbSi₂ from the Materials Project, solid Nb₂SiSe₄ (structure by analogy) and solid Nb₅Se₈ (structure by analogy). That heat depends on how stable solid Nb₂SiSe₄ and solid Nb₅Se₈ really are, for which only a predicted structure was used. The higher the heat at saturation, the less dissolves.", "With the Se on As, relaxing moves the nearest atoms: 5 Nb by under 0.01 Å; 4 As by 0.03 Å outwards. The Se ends 0.02 Å off the site, and as nearest neighbours has 5 Nb at 2.69 to 2.86 Å and 4 As at 3.10 Å. By the cell's stress and the host's bulk modulus, each atom of Se would swell the crystal by 1.9 Å³, or 12% of a mean atom's volume. This state has no moments, and no run started with one on the solute.", "On Si the Se would change the volume by +5.1 Å³, and has 4 Si at 2.57 Å and 4 Nb at 2.67 Å. On Nb it would change the volume by +10.7 Å³, ends 0.65 Å off the site, and has 4 Si at 2.38 Å.", "No site between the atoms was calculated. Each cell was relaxed again after the Se had been pushed 0.3 Å off its place, so that no symmetry could hold it. That gained no more than 0.02 eV. A lower form may still have been missed. Zero-point motion and the entropy of vibrations are left out."]}, "run_times": {"this_property": ["Choice of a supercell: 3 s on 16 vCPUs (AMD EPYC).", "r²SCAN single point, 3 runs (6 atoms, 1,600 k-points): 13 to 16 s each on 4 vCPUs (AMD EPYC), summing to 44 s.", "r²SCAN single point, 6 runs (48 atoms): from 25 s (3×3×3 k-mesh, spin-polarised) to 51 s (200 k-points) on 16 vCPUs (AMD EPYC), summing to 3.8 min.", "r²SCAN relaxation in a fixed cell, 9 runs (48 atoms, 3×3×3 k-mesh): from 18 s (4 steps) to 59 s (6 steps) on 16 vCPUs (AMD EPYC), summing to 5.0 min.", "Together these used 2.4 vCPU-hours.", "Its runs, timed or not, include those on the perfect crystal, but not any shared ones behind its elements' energies and its competing phases."]}}